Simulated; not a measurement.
{"formula": "InSe2", "space_group": "C2/m", "property": "surface energy and band edges", "of": {"face": "(1 1 -2)", "termination": "2 Se, with In at 0.21 Å beneath it as cut"}, "method": {"name": "r²SCAN+rVV10 on a slab, with HSE06 for the band edges that are marked so", "program": "dft", "known_error": "In our tests on ten faces, ionisation energies were on average 0.4 eV off in HSE06 and 0.8 in r²SCAN, and up to 1.1 and 1.7 too low (MgO), and seven faces' affinities 0.3 and 0.4 eV off on average, and up to 0.9 and 1.2; the surface energy is untested."}, "notes": ["Layers, chains or molecules can stay where the learned potential left them, with forces under the limit, so the outer atoms' moves are unsure.", "The cut breaks 7.6 In–Se (2.69 to 2.79 Å) bonds per nm², for the two new faces together.", "The slab is bare and stoichiometric. A learned potential (PET-OMat) chose its cut and starting positions, from which r²SCAN+rVV10 relaxed it, with its middle held. A reconstruction may have been missed."], "caution": "The crystal's structure or ground state is in some doubt; see the notes after the results.", "values": {"surface_energy_J_per_m2": 0.39, "ionisation_energy_eV": 5.74, "electron_affinity_eV": 5.25, "ionisation_energy_hse06_eV": 5.98, "electron_affinity_hse06_eV": 5.12, "gap_at_face_eV": 0.49, "tensile_surface_stress_averaged_over_directions_N_per_m": 0.6, "outer_atoms_move_out_from_slab_middle_A": {"Se": {"least": 0.12, "greatest": 0.46}}}, "structure": {"cell": {"a": 7.285, "b": 3.909, "c": 11.072, "beta": 96.51}, "sites": [["In", "4i", 0.0213, 0, 0.2512], ["Se", "4i", 0.3174, 0, 0.866], ["Se", "4i", 0.4055, 0, 0.4062]], "relaxed_in": "r²SCAN+rVV10", "starting_structure": "a calculated one from the Alexandria database", "slab": {"atoms": 42, "thickness_A": 20.9, "surface_cell": {"a": 4.13, "b": 12.69, "gamma": 93.0}}}, "ground_state": {"method": "r²SCAN+rVV10", "program": "dft", "energy_above_hull_meV_per_atom": 49, "magnetic_order": "none"}, "notes_on_the_results": {"notes": ["The remaining notes are on the crystal's structure and ground state.", "In r²SCAN+rVV10, a gap as narrow as this crystal's is often half the real one, or less."]}, "run_times": {"this_property": ["The learned potential PET-OMat, first guess at the structure, which DFT may not use (6 atoms): 12 s on 4 vCPUs (AMD EPYC).", "The learned potential PET-OMat, screening and relaxations of candidate slabs, 2 runs (at most 128 atoms): 66 s (1 face) and 2.8 min (13 faces) on 16 vCPUs (AMD EPYC).", "r²SCAN+rVV10 relaxation in a fixed cell (6 atoms, 36 k-points, cell with vacuum, 4 steps): 7 s on 4 vCPUs (AMD EPYC 9R45).", "r²SCAN+rVV10 single point, 2 runs (6 atoms): 8 s (64 k-points, cell with vacuum) and 11 s (256 k-points) on 4 vCPUs (Intel Xeon 6975P-C).", "r²SCAN+rVV10 relaxation in a fixed cell, 3 runs (cell with vacuum): from 9 s (12 atoms, 36 k-points, 2 steps) to 53 s (42 atoms, 12 k-points, 5 steps) on 16 vCPUs (AMD EPYC), summing to 1.7 min.", "r²SCAN+rVV10 single point, 4 runs (cell with vacuum): from 9 s (12 atoms, 64 k-points) to 42 s (42 atoms, 21 k-points) on 16 vCPUs (AMD EPYC), summing to 90 s.", "r²SCAN+rVV10 single point, 2 runs (6 atoms): 7 s (25 k-points, cell with vacuum) and 21 s (252 k-points) on 4 vCPUs (AMD EPYC).", "r²SCAN+rVV10 single point with band energies, 2 runs (cell with vacuum): 9 s (12 atoms, 64 k-points, bands at 34 k-points) and 59 s (42 atoms, 21 k-points, bands at 26 k-points) on 16 vCPUs (AMD EPYC).", "r²SCAN+rVV10 single point with band energies, 2 runs (6 atoms, bands at 1 k-point): 9 s (144 k-points) and 10 s (98 k-points) on 4 vCPUs (AMD EPYC).", "HSE06 single point with band energies (6 atoms, 98 k-points, bands at 6 k-points): 17 s on 16 vCPUs (AMD EPYC).", "HSE06 single point, 2 runs (cell with vacuum): 10 s (6 atoms, 25 k-points) and 2.3 min (30 atoms, 8 k-points) on 16 vCPUs (AMD EPYC).", "Together these used 3.0 vCPU-hours.", "These runs were for 2 cuts of its faces together."]}}